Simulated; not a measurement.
{"step": "SiH2I* → SiHI* + H*", "face": "CoSi(100)", "about": "Part of a network of reactions for the thermal atomic layer deposition of CoSi on itself. The slab was cut from the crystal at rev-vdW-DF2's lattice (a = 4.419 Å), and is 7.5 Å thick, with its lowest 50% of atoms held and Co and Si outermost. In rev-vdW-DF2 it had the lowest surface energy, by only 1 to 3%, of 29 endings of 6 low-index faces that aren't polar, each in its smallest cell, at chemical potentials midway between those of the film's equilibria with its two neighbouring solids. In rev-vdW-DF2's tests of this slab with Cl, CO and an adatom, a finer k-mesh than the energies' moved an energy of adsorption by up to 0.008 eV (0.5%), a wider cell (where the site was the same) by 0.005 eV (0.3%), and more held layers by 0.01 eV (0.7%), where the percentages are of those energies' mean size. The clean slab has no moment in rev-vdW-DF2, but r²SCAN+rVV10 has a magnetic state that is 20 meV an atom lower, which isn't used.", "method": "Plane-wave PAW DFT in our DFT code. rev-vdW-DF2 made the structures and vibrations, from starts that learned potentials proposed, and r²SCAN+rVV10, optB88-vdW and RPBE are single points on those structures. optB88-vdW is close kin to rev-vdW-DF2, so their agreement shows little, and RPBE has no dispersion, so it binds large fragments too weakly. A star marks what is adsorbed. Each fragment is alone in its cell on a clean face, where a film that grows is crowded and rough. Energies are electronic, with no zero-point energy unless they say so. The slab is Co48Si48, with its lowest 48 atoms held, in a cell of 1.17 nm² by 25 Å, with a dipole correction. Its k-mesh is 2×2 shifted for structures and 3×3 for energies, which are extrapolated from a Gaussian smearing of 0.2 eV. Each energy had a search for lower electronic states. rev-vdW-DF2's also tested for a magnet, and the other methods have spin only where it found one. Wavenumbers are with the slab held still, so by the reduced mass the stretch of a bond to one of its atoms is too low, by up to about half where that atom is much the lighter. Reactants and products are each at their lowest found, and apart, from runs that aren't among those timed here. Atoms count as bonded within 1.22 times the sum of their covalent radii plus 0.1 Å, and hollows of different stacking aren't told apart.", "search": "The learned potential PET-MAD began 18 scans and 40 guesses with the bonds half made, and refined the lowest, which it also tried at 24 other places. Another learned potential climbed from 32 copies of the lowest tops. DFT tried 1 of the lowest paths, and a lower one may exist. Moves between sites and conformers are taken to be faster than the step. One calculator jumped between all these structures, which is the likely cause of any warning on its trajectory's energy.", "known_errors": ["Against 15 barriers of small molecules on Ru, Rh, Ir and NiAl, derived from measurements (three are those of functionals that match molecular beams, one of them RPBE), the mean absolute error was 0.41 eV (46% of the mean size) in rev-vdW-DF2, 0.50 (55%) in r²SCAN+rVV10, 0.35 (39%) in optB88-vdW and 0.16 (18%) in RPBE. On average rev-vdW-DF2 put the 7 from the gas 0.56 eV (77%) too low, the 5 splittings on the surface 0.29 eV (31%) too low and the 3 recombinations 0.28 eV (22%) too high. In rev-vdW-DF2, 29 differences between them of over 0.2 eV (0.87 on average) were 58% off, and 86% had the right sign. So rev-vdW-DF2 missed our pass mark (0.2 eV and 25%, with differences under 50% off and 85% right in sign). RPBE met it. Trends between faces are barely tested. No measured case had a halogen, a precursor or a large ligand, or was on Mo or a silicide.", "A random 162 steps were searched again on PET-MAD alone, about three times as hard and from another seed. In rev-vdW-DF2 its top was over 0.1 eV lower (about 14% of a typical barrier) in 24, and that much higher in 11. Only 10 of the lower ones were converged saddles that lead to the products, and those were at most 0.5 eV lower.", "As a test of the program alone, VASP made r²SCAN+rVV10 single points on the same structures for 1099 steps of smaller fragments without spin. Its barriers differed from our DFT code's by a mean 0.004 eV (0.6% of their mean size), and by at most 0.03."], "outcome": "The top is a saddle that was converged on DFT's forces, with a negative curvature along its mode. DFT relaxations from its two sides gave the structures before and after it. Those could stop at 0.05 eV/Å, so either may be a shelf and no true minimum.", "top_above_the_reactants_eV": {"rev-vdW-DF2": 0.24, "r²SCAN+rVV10": 0.28, "optB88-vdW": 0.24, "RPBE": 0.24, "range": "0.04 eV, 16% of their mean size (0.04 eV without RPBE)"}, "reaction_energy_eV": {"rev-vdW-DF2": 0.25, "r²SCAN+rVV10": 0.34, "optB88-vdW": 0.26, "RPBE": 0.26, "range": "0.09 eV, 32% of their mean size (0.09 eV without RPBE)", "signs": "agree"}, "rates": {"about": "By transition-state theory, at kT/h over the highest in free energy of the top and the two sides, with no tunnelling, diffusion or count of equivalent paths. Where two fragments meet, a constant is per site, and is to be multiplied by both coverages. The adsorbate's atoms vibrate harmonically on a rigid slab, with imaginary modes and those under 50 cm⁻¹ raised to that, which understates the entropy of what is loosely bound.", "°C": [200, 300, 400], "forward": {"rev-vdW-DF2_zero_point_change_to_the_top_eV": -0.05, "rev-vdW-DF2_prefactor_over_the_top_at_300_°C_per_s": "1.2e+13", "log10_rate_constant_per_s": {"rev-vdW-DF2": [11.0, 11.4, 11.7], "r²SCAN+rVV10": [10.6, 11.1, 11.4], "optB88-vdW": [11.0, 11.4, 11.7], "RPBE": [11.0, 11.4, 11.7], "range": [0.4, 0.3, 0.3], "range_without_RPBE": [0.4, 0.3, 0.3]}}, "backward": {"rev-vdW-DF2_zero_point_change_to_the_top_eV": 0.03, "rev-vdW-DF2_prefactor_over_the_top_at_300_°C_per_s": "3.5e+12", "log10_rate_constant_per_s": {"rev-vdW-DF2": [12.3, 12.3, 12.4], "r²SCAN+rVV10": [12.9, 12.8, 12.8], "optB88-vdW": [12.4, 12.4, 12.5], "RPBE": [12.4, 12.4, 12.5], "range": [0.6, 0.5, 0.4], "range_without_RPBE": [0.6, 0.5, 0.4]}}}, "in_rev-vdW-DF2": {"apart": {"SiH2I*": "Si to 2 Co and 2 Si; H to 1 Co; I to 1 Co and 1 Si", "H*": "H to 1 Co and 1 Si", "SiHI*": "Si to 2 Co and 3 Si; H to 1 Co; I to 1 Co"}, "along_the_path": {"before": {"eV_against_the_top_on_the_structures_mesh": -0.04, "parting_Si1–H2_Å": 1.79, "bonded": "Si to 2 Co and 3 Si; H to 1 Co; I to 1 Co"}, "top": {"eV_against_the_top_on_the_structures_mesh": 0.0, "parting_Si1–H2_Å": 2.35, "bonded": "Si to 2 Co and 3 Si; H to 1 Co; I to 1 Co"}, "after": {"eV_against_the_top_on_the_structures_mesh": -0.05, "parting_Si1–H2_Å": 2.88, "bonded": "Si to 2 Co and 3 Si; H to 1 Co and 1 Si; I to 1 Co"}}, "at_the_top": {"bonds_to_the_slab_Å": {"Si1–Co(s)": [2.22, 2.3], "Si1–Si(s)": [2.71, 2.72, 2.87], "H2–Co(s)": [1.52], "I4–Co(s)": [2.65]}, "own_bonds_Å": {"Si1–H3": 1.5, "Si1–I4": 2.66}, "bader_charge_e": 0.07, "bader_charges_e": {"Si1": 1.19, "H2": -0.18, "H3": -0.61, "I4": -0.33}, "work_function_eV": {"clean": 4.79, "with_it": 4.67}, "d_band_centre_of_the_bonded_atoms_when_clean_eV": -1.15, "largest_move_of_a_slab_atom_Å": 0.19, "wavenumbers_cm-1": "303i 36 68 96 204 225 339 404 515 651 1836 2095", "structure_Å": "Si1 0.00 0.00 1.35; H2 0.30 -2.32 1.49; H3 0.98 0.34 2.44; I4 -2.22 0.86 2.54; Co(s) -0.44 0.62 -0.82; Si(s) 1.73 -0.31 -0.72; Si(s) 1.15 2.28 0.03; Si(s) -2.08 -0.97 -0.12; Co(s) 0.12 -1.81 0.08; Co(s) -2.97 1.18 0.02"}}, "notes": ["In r²SCAN+rVV10 the top lies below the reactants or the products, so the barrier is only the rise to the higher of those."], "run_times": ["a search for a fragment's poses with the learned potential PET-MAD (100 atoms): 354 s on 16 vCPUs (AMD EPYC).", "a search for a step's saddles with the learned potential PET-MAD (100 atoms): 1,596 s on 16 vCPUs (AMD EPYC).", "rev-vdW-DF2 search for a saddle and its ends in our DFT code, with the learned potential PET-MAD choosing the steps (100 atoms): 320 s on 16 vCPUs (AMD EPYC).", "rev-vdW-DF2 relaxation of a slab in our DFT code (96 atoms): 26 s on 16 vCPUs (AMD EPYC).", "rev-vdW-DF2 single point on a slab in our DFT code, with a search for lower electronic states, 3 runs (96 to 100 atoms): 18 to 381 s each on 16 vCPUs (AMD EPYC).", "r²SCAN+rVV10 single point on a slab in our DFT code, with a search for lower electronic states, 2 runs (96 to 100 atoms): 173 to 318 s each on 16 vCPUs (AMD EPYC).", "optB88-vdW single point on a slab in our DFT code, with a search for lower electronic states, 2 runs (96 to 100 atoms): 42 s each on 16 vCPUs (AMD EPYC).", "RPBE single point on a slab in our DFT code, with a search for lower electronic states, 2 runs (96 to 100 atoms): 36 to 61 s each on 16 vCPUs (AMD EPYC).", "searches for saddles and their ends with a learned potential, and not DFT (100 atoms): 21 s on one shared H100.", "rev-vdW-DF2 force constants of an adsorbate by finite differences in our DFT code (100 atoms): 346 s on 16 vCPUs (AMD EPYC)."]}